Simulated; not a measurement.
{"formula": "Sc6AsTe3Se2", "space_group": "C2/m", "property": "relaxed structure and formation energy", "method": {"name": "r²SCAN", "program": "dft", "known_error": "On compounds other than oxides and halides in our tests, it missed measured formation enthalpies by 0.06 eV per atom and volumes by 1.6% on average. Its competing phases and elements may have used any of our builds. Put on one zero, their energies agreed within 0.13 meV per atom in nine of ten, but about one magnetic run in fifty ended in another state."}, "notes": ["A learned potential took the relaxation's first steps, and DFT finished it. No distortion of lower symmetry was looked for, except any that an order of spins or orbitals brings, so the crystal may be unstable against one.", "The values with spin–orbit coupling rest on a further run, with no atom moved. All the others leave it out.", "The hull is built from a list of measured and predicted phases of these elements, in the same method. Most of those were relaxed by a learned potential and then loosely by DFT, which in a few left the potential's cell as it was.", "In our tests the cohesive energies of 22 transition metals missed by 0.4 eV per atom on average, and a compound carries its elements' errors in proportion.", "The states at the Fermi level are averaged over about 0.1 eV.", "A label such as Sc1 counts that element's sites, in the structure's order.", "Our list of phases has no other structure of this formula, so none was compared."], "values": {"formation_energy_eV_per_atom": -1.548, "energy_above_hull_meV_per_atom": 42, "cohesive_energy_eV_per_atom": 4.79, "band_gap_eV": 0.0, "states_at_fermi_level_per_eV_per_atom": 0.49, "unenhanced_sommerfeld_coefficient_mJ_per_K2_per_mol_of_atoms": 1.16, "density_g_per_cm3": 5.35, "volume_Å3_per_atom": 22.91, "magnetic_order": "none", "formation_energy_with_spin_orbit_eV_per_atom": -1.542, "band_gap_with_spin_orbit_eV": 0.0, "states_at_fermi_level_with_spin_orbit_per_eV_per_atom": 0.49, "dimensions_of_bonding": 3, "is_polar": false, "nearest_neighbours_Å": {"Sc–As": 2.65, "Sc–Se": 2.73, "Sc–Te": 2.97}, "neighbours": {"Sc1": "1 As at 2.65 Å, 2 Se at 2.73 Å, 3 Te (2 at 2.98 and 1 at 3.04 Å) and 2 Sc at 3.61 Å [ScAsSe₂Te₃ octahedron, angles 83 to 96°]", "Sc2": "1 As at 2.65 Å, 2 Se at 2.73 Å, 3 Te (2 at 2.97 and 1 at 3.03 Å) and 2 Sc at 3.60 and 3.61 Å [ScAsSe₂Te₃ octahedron, angles 83 to 96°]", "As": "6 Sc at 2.65 Å", "Te1": "6 Sc (4 at 2.97 and 2 at 3.04 Å)", "Te2": "6 Sc (2 at 2.97, 2 at 2.98 and 2 at 3.03 Å)", "Se": "6 Sc at 2.73 Å"}, "lowest_mixture_of_other_formulas": [{"formula": "Sc2TeSe", "space_group": "P6_3/mmc", "share_of_atoms": 0.667, "formation_energy_eV_per_atom": -1.611, "structure_is_by_analogy": true}, {"formula": "Sc2AsTe", "space_group": "P6_3/mmc", "share_of_atoms": 0.333, "formation_energy_eV_per_atom": -1.547, "structure_is_by_analogy": true}], "energy_above_that_mixture_meV_per_atom": 42}, "structure": {"cell": {"a": 6.911, "b": 11.98, "c": 7.028, "beta": 109.08}, "sites": [["Sc", "4i", 0.2524, 0, 0.7864], ["Sc", "8j", 0.2323, 0.1619, 0.2121], ["As", "2a", 0, 0, 0], ["Te", "2d", 0, 0.5, 0.5], ["Te", "4h", 0, 0.169, 0.5], ["Se", "4g", 0, 0.3338, 0]], "relaxed_in": "r²SCAN", "before_relaxation": {"source": "a calculated one from the Alexandria database", "space_group": "C2/m", "cell": {"a": 6.921, "b": 11.988, "c": 7.049, "beta": 109.09}, "sites": [["Sc", "4i", 0.2541, 0, 0.7866], ["Sc", "8j", 0.2333, 0.163, 0.2119], ["As", "2a", 0, 0, 0], ["Te", "2d", 0, 0.5, 0.5], ["Te", "4h", 0, 0.1686, 0.5], ["Se", "4g", 0, 0.3339, 0]]}}, "notes_on_the_results": {"notes": ["Through its 1 As, 3 Te and 2 Se, each Sc shares edges with 12 Sc, and corners with 6 Sc (Sc–As/Se/Te–Sc 177 to 180°).", "The formation energy is relative to hcp Sc (ferromagnetic in r²SCAN, unlike the real metal; the moments lower that metal by about 40 meV per Sc atom), black As (not its usual form), trigonal Te and trigonal Se.", "No lower state came from starting with parallel or opposed spins."]}, "run_times": {"relaxation_and_ground_state": ["The learned potential PET-MAD, first guess at the structure, which DFT may not use (12 atoms): 13 s on 4 vCPUs (AMD EPYC).", "r²SCAN single point, 4 runs (12 atoms): from 23 s (5×5×5 k-mesh, light settings) to 31 s (32 k-points, spin-polarised) on 4 vCPUs (Intel Xeon), summing to 1.8 min.", "r²SCAN single point, 9 runs: from 7 s to 39 s (both of those: 12 atoms, 5×5×5 k-mesh, spin-polarised, light settings) on 16 vCPUs, summing to 2.1 min.", "r²SCAN relaxation (12 atoms, 160 k-points, 5 steps): 9 s on 16 vCPUs (AMD EPYC).", "r²SCAN single point with band energies (12 atoms, 192 k-points, bands at 272 k-points): 53 s on 16 vCPUs (Intel Xeon).", "r²SCAN single point with density of states (12 atoms, 80 k-points, 640-point k-mesh for the density of states): 18 s on 16 vCPUs (Intel Xeon).", "r²SCAN+SOC single point with density of states (12 atoms, 80 k-points, 640-point k-mesh for the density of states): 81 s on 16 vCPUs (Intel Xeon).", "Together these used 84 vCPU-minutes."]}}